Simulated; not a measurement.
{"formula": "CaPd4Au8", "space_group": "I4/mmm", "property": "relaxed structure and formation energy", "method": {"name": "r²SCAN", "program": "dft", "known_error": "On alloys and other crystals with few anions or none in our tests, it missed measured formation enthalpies by 0.05 eV per atom and volumes by 1.5% on average. Its competing phases and elements may have used any of our builds. Put on one zero, their energies agreed within 0.13 meV per atom in nine of ten, but about one magnetic run in fifty ended in another state."}, "notes": ["A learned potential took the relaxation's first steps, and DFT finished it. No distortion of lower symmetry was looked for, except any that an order of spins or orbitals brings, so the crystal may be unstable against one.", "The values with spin–orbit coupling rest on a further run, with no atom moved. All the others leave it out.", "The hull is built from a list of measured and predicted phases of these elements, in the same method. Most of those were relaxed by a learned potential and then loosely by DFT, which in a few left the potential's cell as it was.", "In our tests the cohesive energies of 22 transition metals missed by 0.4 eV per atom on average, and a compound carries its elements' errors in proportion.", "The states at the Fermi level are averaged over about 0.1 eV.", "A label such as Au1 counts that element's sites, in the structure's order.", "The formation energy is relative to fcc Ca, fcc Pd (ferromagnetic in r²SCAN, unlike the real metal; the moments lower that metal by about 10 meV per Pd atom) and fcc Au.", "Our list of phases has no other structure of this formula, so none was compared."], "values": {"formation_energy_eV_per_atom": -0.262, "energy_above_hull_meV_per_atom": 32, "cohesive_energy_eV_per_atom": 3.79, "band_gap_eV": 0.0, "states_at_fermi_level_per_eV_per_atom": 0.34, "unenhanced_sommerfeld_coefficient_mJ_per_K2_per_mol_of_atoms": 0.8, "density_g_per_cm3": 14.36, "volume_Å3_per_atom": 18.16, "magnetic_order": "none", "formation_energy_with_spin_orbit_eV_per_atom": -0.259, "band_gap_with_spin_orbit_eV": 0.0, "states_at_fermi_level_with_spin_orbit_per_eV_per_atom": 0.35, "dimensions_of_bonding": 3, "is_polar": false, "nearest_neighbours_Å": {"Pd–Au": 2.7, "Ca–Au": 3.1}, "neighbours": {"Ca": "12 Au (4 at 3.10 and 8 at 3.44 Å) and 8 Pd at 3.54 Å", "Pd": "8 Au (4 at 2.70 and 4 at 2.81 Å), 2 Pd at 2.78 Å and 2 Ca at 3.54 Å [icosahedron]", "Au1": "4 Pd at 2.81 Å, 9 Au (5 at 2.98 to 3.02 and 4 at 3.51 Å) and 1 Ca at 3.10 Å", "Au2": "4 Pd at 2.70 Å, 6 Au (2 at 2.87, 2 at 2.98 and 2 at 2.99 Å) and 2 Ca at 3.44 Å [distorted icosahedron]"}, "lowest_mixture_of_other_formulas": [{"formula": "CaPd2Au4", "space_group": "I4/mmm", "share_of_atoms": 0.538, "formation_energy_eV_per_atom": -0.456, "structure_is_from": "OQMD"}, {"formula": "Pd4Au7", "space_group": "P-1", "share_of_atoms": 0.308, "formation_energy_eV_per_atom": -0.107, "structure_is_by_analogy": true}, {"formula": "Pd3Au8", "space_group": "C2/m", "share_of_atoms": 0.154, "formation_energy_eV_per_atom": -0.099, "structure_is_from": "Alexandria"}], "energy_above_that_mixture_meV_per_atom": 32}, "structure": {"cell": {"a": 9.217, "c": 5.558}, "sites": [["Ca", "2a", 0, 0, 0], ["Pd", "8f", 0.25, 0.25, 0.25], ["Au", "8i", 0.336, 0, 0], ["Au", "8j", 0.2795, 0.5, 0]], "relaxed_in": "r²SCAN", "before_relaxation": {"source": "a calculated one from the Alexandria database", "space_group": "I4/mmm", "cell": {"a": 9.313, "c": 5.599}, "sites": [["Ca", "2a", 0, 0, 0], ["Pd", "8f", 0.25, 0.25, 0.25], ["Au", "8i", 0.338, 0, 0], ["Au", "8j", 0.2801, 0.5, 0]]}}, "notes_on_the_results": {"notes": ["The relaxed crystal is itself among the listed phases, one from Alexandria.", "No lower state came from starting with parallel spins."]}, "run_times": {"relaxation_and_ground_state": ["The learned potential PET-MAD, first guess at the structure, which DFT may not use (13 atoms): 13 s on 4 vCPUs (Intel Xeon).", "r²SCAN single point, 5 runs (13 atoms): from 13 s (45 k-points, spin-polarised) to 33 s (384 k-points) on 4 vCPUs (AMD EPYC), summing to 2.0 min.", "r²SCAN relaxation (13 atoms, 160 k-points, 6 steps): 35 s on 4 vCPUs (Intel Xeon 6975P-C).", "r²SCAN single point with band energies (13 atoms, 180 k-points, bands at 94 k-points): 26 s on 4 vCPUs (Intel Xeon 6975P-C).", "r²SCAN single point with density of states (13 atoms, 6×6×6 k-mesh, 12×12×12 k-mesh for the density of states): 11 s on 16 vCPUs (AMD EPYC).", "r²SCAN+SOC single point with density of states (13 atoms, 6×6×6 k-mesh, 12×12×12 k-mesh for the density of states): 76 s on 16 vCPUs (AMD EPYC).", "Together these used 36 vCPU-minutes."]}}